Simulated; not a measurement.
{"formula": "BaMnSi2S6", "space_group": "C2/c", "property": "refractive index and optical absorption", "method": {"name": "r²SCAN by independent particles, moved to HSE06's gap, without excitons, local fields, phonons or spin–orbit coupling", "program": "dft", "known_error": "We have no test on magnets, and in our tests on 54 other crystals with direct gaps over 1.2 eV, it missed the refractive index measured below the gap by 3% on average."}, "notes": ["In a magnet one shift for all transitions is crude, and those within an ion's own shell, which colour many such crystals, are missing.", "The onsets share the error of HSE06's gap. In our tests on eight chalcogenides of divalent manganese, HSE06 missed the measured gap by 0.3 eV on average, and was about 1 eV too narrow in the one oxide.", "The remaining notes are on the crystal's structure and ground state.", "r²SCAN can choose the wrong magnetic order, or give one to a crystal that really has none."], "caution": "The crystal's structure or ground state is in some doubt; see the notes after the results.", "structure": {"cell": {"a": 12.43, "b": 11.466, "c": 6.672, "beta": 107.33}, "sites": [["Ba", "4e", 0, 0.1928, 0.25], ["Mn", "4e", 0, 0.607, 0.25], ["Si", "8f", 0.2181, 0.0903, 0.7738], ["S", "8f", 0.1071, 0.4285, 0.1364], ["S", "8f", 0.1383, 0.0276, 0.0062], ["S", "8f", 0.1583, 0.2586, 0.696]], "relaxed_in": "r²SCAN", "starting_structure": "a calculated one from the Alexandria database"}, "values": {"refractive_index_at_long_wavelengths": 2.3, "electronic_permittivity": 5.29, "refractive_index_at_589_nm": 2.4, "refractive_index_at_589_nm_by_polarisation": {"at 9° from c": 2.36, "nearly perpendicular to the bc plane": 2.41, "along b": 2.43}, "birefringence_at_long_wavelengths": 0.056, "birefringence_at_589_nm": 0.069, "abbe_number": 17, "onset_of_direct_absorption_at_1_per_μm_eV": 3.42, "onset_above_band_gap_eV": 0.28, "onset_of_direct_absorption_at_10_per_μm_eV": 4.07, "direct_absorption_at_589_nm_per_μm": 0, "efficiency_of_an_ideal_solar_cell_0.5_μm_thick_by_direct_absorption_percent": 1.6}, "ground_state": {"method": "r²SCAN", "program": "dft", "energy_above_hull_meV_per_atom": 73, "magnetic_order": "antiferromagnetic"}, "notes_on_the_results": {"notes": ["Every transition is moved up by 0.88 eV, which makes the least direct gap 3.31 eV, as in HSE06. The band gap in HSE06 is 3.14 eV, and without phonons nothing is absorbed between the two.", "The transition across r²SCAN's least direct gap is weak: its Kane energy 2|p|²/m is 0.02 eV, as a mean over polarisations. The first transition at that point whose mean Kane energy is 1 eV or more lies 0.84 eV higher.", "The polarisations' onsets lie close together: their spread, from where one reaches 1 per μm to where all do, is 0.02 eV.", "Up to 10 eV, the mean ε₂, smoothed by 0.1 eV, has a peak of 7.5 at 8.1 eV.", "Sunlight (AM1.5G) offers 1.2 mA/cm² above the band gap of 3.14 eV, of which a film 500 nm thick on a mirror, with no reflection at its front, absorbs 0.6 by direct transitions. With only the radiative loss of a perfect absorber with that gap, a film's efficiency would be 1.6%.", "The remaining notes are on the crystal's structure and ground state.", "Without a U, the gap in r²SCAN of a compound with moments on an open d shell can be several times too narrow."]}, "run_times": {"this_property": ["HSE06 single point with band energies (40 atoms, 12 k-points, bands at 8 k-points, spin-polarised): 64 s on 32 vCPUs (AMD EPYC).", "r²SCAN single point with independent-particle optics (40 atoms, 54 k-points, 346 bands, k·p interpolation between the k-points, spin-polarised): 3.4 min on 16 vCPUs (AMD EPYC).", "r²SCAN single point with independent-particle optics (40 atoms, 54 k-points, 1 k-point for the optics, 106 empty bands, spin-polarised): 75 s on 16 vCPUs (AMD EPYC).", "Together these used 1.8 vCPU-hours."]}}